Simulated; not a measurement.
{"formula": "Na2CuSnSe4", "space_group": "I-4", "property": "magnetic ground state among collinear orders", "method": {"name": "r²SCAN+rVV10", "program": "dft", "known_error": "On insulators without a U in our tests, it told rightly whether a magnet has a net moment or is an antiferromagnet in 124 of 135, missed measured ordered moments by 0.4 μB on average, and gave an order to 9 of 22 that really have none. Its competing phases and elements may have used any of our builds. Put on one zero, their energies agreed within 0.13 meV per atom in nine of ten, but about one magnetic run in fifty ended in another state."}, "notes": ["The moments are spins alone, and a site's is that within a sphere whose radius is about 0.4 of its atom's shortest bond.", "The values with spin–orbit coupling rest on a further run, with no atom moved and the spins started along c. All the others leave it out."], "caution": "Some of these results are doubtful; see the notes after them.", "structure": {"cell": {"a": 7.009, "c": 8.282}, "sites": [["Na", "2a", 0, 0, 0], ["Na", "2c", 0, 0.5, 0.25], ["Cu", "2b", 0, 0, 0.5], ["Sn", "2d", 0, 0.5, 0.75], ["Se", "8g", 0.1947, 0.2548, 0.5948]], "relaxed_in": "r²SCAN+rVV10", "starting_structure": "a calculated one from the Open Quantum Materials Database"}, "values": {"magnetic_order": "ferromagnetic", "kind_of_order_is_decided_in_this_method": true, "net_moment_μB_per_formula_unit": 1.0, "magnetisation_T": 0.057, "site_moments_μB": {"Cu": 0.37, "Se": 0.08}, "with_spin_orbit": {"sizes_of_spin_moments_μB": {"Cu": 0.37}, "net_spin_moment_μB_per_formula_unit": 0.99}, "without_it_on_the_same_k_points": {"sizes_of_spin_moments_μB": {"Cu": 0.37}, "net_spin_moment_μB_per_formula_unit": 1.0}, "list_of_orders": [{"order": "parallel spins", "energy_meV_per_magnetic_atom": 0}, {"order": "spins opposed in half of the Cu–Cu pairs at 6.46 Å and none at 7.01 Å", "energy_meV_per_magnetic_atom": 1.3}, {"order": "spins opposed in half of the Cu–Cu pairs at 6.46 Å and all at 7.01 Å", "energy_meV_per_magnetic_atom": 1.3}, {"order": "spins opposed in half of the Cu–Cu pairs at 6.46 Å and half at 7.01 Å", "energy_meV_per_magnetic_atom": 1.9}, {"order": "spins opposed in all of the Cu–Cu pairs at 6.46 Å and none at 7.01 Å", "energy_meV_per_magnetic_atom": 6.4}]}, "ground_state": {"method": "r²SCAN+rVV10", "program": "dft", "energy_above_hull_meV_per_atom": 57}, "notes_on_the_results": {"notes": ["By their coarse meshes of k-points, the list's energies can be several meV off.", "This is the lowest state found from nine collinear starts. The list's distances and energies, per Cu, are from rougher runs with fewer k-points, on the structure relaxed from parallel spins. With the full k-points, and relaxed only where that promised a gain, the best other state (spins opposed in half of the pairs at 6.46 Å and all at 7.01 Å) lies 1.1 meV per Cu higher. The list leaves out the state without moments, which lies at +129.", "Calculated moments can open a gap as narrow as this crystal's in one that is really a metal, as r²SCAN's do in TaSe₂, though a real gap may also be wider."]}}